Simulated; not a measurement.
{"material": "amorphous SiO₂/largely crystalline HfO₂ with an oxide layer of 50% P and 50% U", "family": "dipole layers between amorphous silica and largely crystalline hafnia", "design": {"dopant": "U", "codopant": "P", "share": 50}, "added_cations_1e14_per_cm2": {"P": 3.63, "U": 3.63}, "method": "Learned potentials made this structure. NEP89 quenched the two films, and PET-MAD relaxed them, and then, with every mass set to 25 u, melted the middle of the stack at 5000 K, held it at 3200 K for 4.5 ps, cooled it to 1400 K in 9 ps and then to 100 K, and relaxed it. r²SCAN at 500 eV (PAW, Γ point, dipole correction) then relaxed it for up to 12 steps, towards 0.12 eV/Å. Atoms tagged 0 stayed where the potentials put them, and those tagged 2 moved as one body. The undoped stacks' and crystalline oxides' values were calculated beforehand in the DFT code, with the same PAW files. A threshold shift is the vacuum step of a blank, which is the same stack with a layer of HfO₂, less this stack's. In trials with P alone, no chain of bonds joined the silica to the hafnia in 3 of 16 cells. The shift of such a cell is that of two separate faces with the oxide between them, and not of a bonded gate stack.", "check_against_measurements": "This method missed its check: for six elements, differences between mean shifts were 0.32 V off, where 0.25 was allowed and predicting no change gives 0.44. That supports a large change's direction, and not its size. The other quantities are unchecked. No measured shift was compared for P. No measured shift was compared for U.", "limits": "There is no silicon channel, gate metal or fixed charge, and the layer was put at the interface by hand. The potentials have no explicit long-range electrostatics. PET-MAD's energies favour large dipoles more than r²SCAN's do, so it probably exaggerates differences between layers. The slab's free faces can set its gap. The melt's height is fixed by an assumed volume for each oxide, which the added thickness mostly repeats.", "note": "This is one small glass. Its step scatters from glass to glass by 0.6 to 1.2 V, depending on the layer, so only the mean of many is a prediction. A state's shares are as the DFT code divides it among the atoms, and another division would give other shares.", "zero_of_the_shifts": "The blank only adds HfO₂ to HfO₂, which should shift nothing, yet its vacuum step lies 0.26 ± 0.05 V from that of the stack with no layer, for an unknown cause. So the zero of these shifts is unsure by about that much, and those from the blank were mostly more negative than the measured ones.", "threshold_shift_of_all_cells_V": {"mean": -0.467, "standard_error": 0.073, "cells": 119, "mean_from_the_stack_with_no_layer": -0.19}, "r2SCAN": {"vacuum_step_hafnia_less_silica_eV": -1.406, "slab_gap_eV": 1.737, "highest_filled_state_shares": {"O": 0.95, "Si": 0.0, "Hf": 0.05, "U": 0.0, "P": 0.0}, "lowest_empty_state_shares": {"O": 0.1, "Si": 0.0, "Hf": 0.0, "U": 0.89, "P": 0.0}, "threshold_shift_V": 0.609, "largest_force_left_eV_per_angstrom": 0.118, "dopants": {"P": {"effective_coordination_number": 3.98, "oxygen_bond_angstrom": 1.537, "share_of_its_oxygens_on_Si": 0.0, "share_of_its_oxygens_on_Hf": 0.62}, "U": {"effective_coordination_number": 3.7, "oxygen_bond_angstrom": 1.952, "share_of_its_oxygens_on_Si": 0.11, "share_of_its_oxygens_on_Hf": 0.53}}, "Si_O_Si_bridges": 47, "oxygens_on_one_Si": 2, "O_O_bonds": 0}, "structure_from_the_learned_potentials": {"cell_angstrom": [10.5, 10.5, 30.0], "elements": "O Si O O Si O O O Si O O O Si Si O O Si O O Si Si Si O O O O O O O Si Si O O Si O Si Si O Si O O O O O O O Si O O Si O Si O Si O Si O O O Si O O O Si O O Si Si O O O O O O Hf O O Hf O Hf O Hf O O Hf O O O O O O Hf O O Hf Hf O O Hf O Hf O O O O O O Hf Hf Hf O Hf O Hf Hf O Hf O O O O Hf O O O Hf Hf O O Hf O O O Hf O O Hf O O O Hf O O O U P O O O O O O O O O O U O O O P O O O O P P U O O O O O U", "tags": "111010011110011110000000011011011100110100001000111110100110100100001011222122221211212122112121111122112111112221121122112212211222121112221221111111111111111111111111111111", "positions_angstrom": [[0.382, 8.544, 12.108], [9.699, 9.604, 11.761], [5.98, 6.181, 8.911], [5.727, 4.44, 7.117], [4.979, 8.879, 11.014], [9.86, 3.636, 5.718], [4.069, 10.345, 7.456], [7.808, 7.69, 10.383], [0.712, 1.649, 11.672], [6.852, 3.876, 9.495], [7.764, 6.757, 13.122], [3.89, 1.062, 5.114], [5.192, 7.603, 5.902], [6.084, 1.121, 10.563], [0.944, 4.68, 9.791], [3.229, 5.764, 8.951], [1.616, 5.993, 9.057], [2.062, 2.992, 5.466], [9.553, 6.292, 5.876], [6.739, 4.906, 8.275], [4.602, 10.347, 5.911], [10.162, 10.208, 6.344], [0.714, 2.523, 7.654], [4.682, 3.587, 5.03], [3.867, 2.398, 7.372], [8.301, 9.191, 12.457], [2.228, 1.309, 12.104], [0.279, 1.008, 5.546], [8.902, 2.3, 8.866], [8.504, 8.637, 9.22], [3.622, 2.554, 5.753], [1.325, 7.26, 10.028], [4.867, 1.584, 11.55], [7.444, 7.859, 12.005], [6.201, 0.14, 6.078], [4.479, 6.776, 8.745], [1.172, 7.212, 11.653], [0.593, 1.577, 10.072], [4.22, 1.172, 8.398], [3.215, 0.962, 9.653], [7.399, 4.626, 5.142], [4.439, 8.884, 5.204], [8.222, 4.952, 7.589], [5.248, 6.187, 5.107], [5.685, 1.46, 9.015], [1.017, 6.368, 7.583], [5.783, 4.693, 5.525], [9.318, 7.638, 8.211], [0.501, 3.208, 12.151], [0.075, 4.496, 11.177], [3.724, 9.714, 11.613], [3.479, 0.778, 11.261], [10.169, 0.576, 12.261], [8.778, 4.847, 6.042], [6.107, 9.999, 10.593], [7.301, 9.563, 6.581], [8.658, 9.953, 5.802], [8.808, 7.16, 17.596], [5.802, 7.98, 12.07], [10.303, 7.266, 6.967], [7.457, 1.858, 10.974], [10.142, 0.188, 7.898], [4.367, 7.405, 7.272], [8.103, 3.042, 10.055], [7.586, 9.566, 8.184], [0.325, 8.695, 6.313], [10.347, 1.604, 8.665], [0.586, 2.57, 6.038], [9.049, 4.095, 10.826], [6.732, 8.081, 6.179], [9.436, 9.617, 10.142], [4.411, 7.995, 9.802], [8.752, 9.465, 22.956], [5.252, 6.742, 23.155], [1.753, 8.216, 24.541], [3.424, 0.344, 21.264], [3.494, 1.821, 24.965], [10.499, 0.38, 23.435], [5.245, 4.213, 22.959], [10.499, 5.629, 23.442], [8.926, 2.972, 16.781], [5.254, 8.216, 24.546], [2.022, 3.195, 19.186], [10.474, 0.053, 21.354], [7.0, 0.378, 23.442], [6.515, 2.062, 17.727], [6.998, 1.818, 24.97], [0.275, 8.363, 19.981], [0.002, 9.512, 24.908], [1.75, 6.742, 23.153], [0.227, 5.89, 11.969], [8.738, 3.915, 20.854], [1.749, 1.492, 23.149], [5.924, 7.875, 19.896], [8.746, 2.965, 24.546], [10.12, 6.595, 19.026], [3.276, 8.256, 20.791], [1.84, 0.249, 19.2], [7.316, 8.123, 18.539], [1.948, 7.195, 14.929], [1.746, 2.964, 24.542], [7.005, 9.512, 24.918], [0.906, 3.561, 16.866], [10.329, 1.085, 17.24], [3.502, 7.072, 24.965], [1.505, 5.712, 19.263], [3.558, 5.029, 21.255], [5.473, 4.377, 20.824], [2.342, 4.742, 17.63], [10.341, 2.792, 18.515], [10.498, 1.817, 24.966], [3.5, 5.629, 23.44], [8.751, 6.743, 23.154], [1.718, 9.454, 20.82], [1.569, 4.46, 20.847], [8.749, 1.495, 23.153], [1.301, 3.543, 14.804], [4.853, 6.898, 14.615], [3.504, 9.514, 24.916], [0.003, 7.07, 24.969], [7.366, 8.684, 15.583], [4.972, 9.222, 20.868], [5.257, 9.463, 22.96], [5.25, 1.491, 23.156], [7.116, 5.358, 21.365], [8.753, 8.216, 24.543], [6.999, 5.628, 23.443], [0.114, 3.024, 20.729], [4.006, 5.866, 17.896], [3.499, 0.378, 23.439], [6.99, 4.26, 24.92], [1.756, 9.463, 22.955], [2.636, 7.034, 12.303], [5.246, 2.966, 24.544], [9.382, 4.648, 19.021], [7.049, 10.486, 21.311], [6.896, 1.302, 19.661], [8.74, 4.215, 22.962], [7.004, 7.068, 24.97], [1.746, 4.213, 22.959], [8.934, 9.394, 20.8], [10.492, 4.26, 24.916], [3.495, 4.263, 24.916], [8.488, 7.534, 20.088], [6.781, 2.705, 15.946], [9.512, 1.668, 16.073], [10.34, 2.096, 14.855], [2.56, 1.963, 15.138], [3.349, 0.495, 17.091], [6.046, 4.967, 18.928], [8.247, 0.945, 15.632], [0.853, 6.358, 17.022], [5.158, 0.042, 19.3], [6.862, 3.147, 14.229], [4.958, 1.578, 15.471], [4.75, 2.591, 19.841], [7.814, 6.975, 15.323], [8.102, 5.227, 15.435], [5.674, 4.615, 16.457], [2.546, 4.469, 13.218], [3.619, 1.702, 16.19], [6.914, 2.869, 20.995], [3.652, 2.846, 17.275], [2.83, 4.762, 15.643], [9.988, 7.595, 15.231], [0.637, 6.646, 15.487], [5.472, 5.561, 17.638], [3.406, 1.362, 19.181], [10.386, 5.537, 21.318], [0.313, 5.301, 14.791], [8.001, 9.975, 19.051], [6.18, 6.886, 17.267], [8.702, 2.124, 19.487], [3.505, 5.923, 13.929]]}, "structure_after_r2SCAN": {"cell_angstrom": [10.5, 10.5, 30.0], "elements": "O Si O O Si O O O Si O O O Si Si O O Si O O Si Si Si O O O O O O O Si Si O O Si O Si Si O Si O O O O O O O Si O O Si O Si O Si O Si O O O Si O O O Si O O Si Si O O O O O O Hf O O Hf O Hf O Hf O O Hf O O O O O O Hf O O Hf Hf O O Hf O Hf O O O O O O Hf Hf Hf O Hf O Hf Hf O Hf O O O O Hf O O O Hf Hf O O Hf O O O Hf O O Hf O O O Hf O O O U P O O O O O O O O O O U O O O P O O O O P P U O O O O O U", "tags": "111010011110011110000000011011011100110100001000111110100110100100001011222122221211212122112121111122112111112221121122112212211222121112221221111111111111111111111111111111", "positions_angstrom": [[0.365, 8.551, 12.106], [9.682, 9.609, 11.746], [5.976, 6.176, 8.913], [5.727, 4.44, 7.117], [4.981, 8.871, 11.014], [9.86, 3.636, 5.718], [4.069, 10.345, 7.456], [7.789, 7.694, 10.348], [0.706, 1.656, 11.677], [6.875, 3.89, 9.509], [7.881, 6.706, 12.997], [3.89, 1.062, 5.114], [5.192, 7.603, 5.902], [6.082, 1.106, 10.559], [0.943, 4.694, 9.781], [3.228, 5.769, 8.96], [1.616, 6.008, 9.057], [2.062, 2.992, 5.466], [9.553, 6.292, 5.876], [6.739, 4.906, 8.275], [4.602, 10.347, 5.911], [10.162, 10.208, 6.344], [0.714, 2.523, 7.654], [4.682, 3.587, 5.03], [3.867, 2.398, 7.372], [8.274, 9.192, 12.438], [2.219, 1.281, 12.096], [0.279, 1.008, 5.546], [8.891, 2.286, 8.842], [8.506, 8.641, 9.204], [3.622, 2.554, 5.753], [1.323, 7.275, 10.027], [4.866, 1.572, 11.549], [7.452, 7.845, 11.963], [6.201, 0.14, 6.078], [4.479, 6.776, 8.745], [1.144, 7.209, 11.649], [0.588, 1.61, 10.076], [4.22, 1.172, 8.398], [3.217, 0.948, 9.654], [7.399, 4.626, 5.142], [4.439, 8.884, 5.204], [8.222, 4.952, 7.589], [5.248, 6.187, 5.107], [5.685, 1.449, 9.014], [1.017, 6.368, 7.583], [5.783, 4.693, 5.525], [9.318, 7.638, 8.211], [0.632, 3.244, 12.147], [0.095, 4.493, 11.171], [3.733, 9.702, 11.629], [3.481, 0.764, 11.259], [10.127, 0.594, 12.216], [8.778, 4.847, 6.042], [6.11, 9.983, 10.602], [7.301, 9.563, 6.581], [8.658, 9.953, 5.802], [9.407, 6.556, 17.262], [5.798, 7.935, 12.062], [10.303, 7.266, 6.967], [7.456, 1.834, 10.955], [10.142, 0.188, 7.898], [4.367, 7.405, 7.272], [8.11, 3.017, 10.047], [7.586, 9.566, 8.184], [0.325, 8.695, 6.313], [10.347, 1.604, 8.665], [0.586, 2.57, 6.038], [9.091, 4.008, 10.852], [6.732, 8.081, 6.179], [9.432, 9.611, 10.133], [4.409, 7.989, 9.808], [9.35, 8.897, 22.59], [5.85, 6.174, 22.789], [2.351, 7.648, 24.175], [4.026, -0.164, 20.862], [4.092, 1.252, 24.599], [11.097, -0.188, 23.069], [5.843, 3.645, 22.593], [11.097, 5.061, 23.076], [9.538, 2.416, 16.376], [5.852, 7.648, 24.18], [2.659, 2.6, 18.823], [11.085, -0.486, 20.991], [7.598, -0.19, 23.076], [7.109, 1.188, 17.265], [7.596, 1.25, 24.604], [0.909, 7.822, 19.66], [0.6, 8.943, 24.542], [2.348, 6.174, 22.787], [0.18, 5.902, 11.942], [9.299, 3.396, 20.459], [2.347, 0.924, 22.783], [6.516, 7.355, 19.477], [9.344, 2.397, 24.18], [10.772, 6.074, 18.702], [3.881, 7.733, 20.456], [2.484, -0.309, 18.782], [7.913, 7.627, 18.119], [2.646, 7.192, 14.992], [2.345, 2.396, 24.176], [7.603, 8.944, 24.552], [1.518, 3.286, 16.52], [11.176, 0.703, 16.808], [4.1, 6.504, 24.599], [2.181, 5.155, 18.95], [4.17, 4.421, 20.905], [6.082, 3.788, 20.448], [3.061, 4.283, 17.311], [10.961, 2.34, 18.152], [11.097, 1.249, 24.6], [4.098, 5.061, 23.074], [9.349, 6.174, 22.788], [2.331, 8.942, 20.46], [2.184, 3.88, 20.498], [9.347, 0.927, 22.787], [1.917, 3.336, 14.45], [5.32, 6.596, 14.51], [4.102, 8.946, 24.551], [0.601, 6.502, 24.603], [7.848, 8.2, 15.926], [5.583, 8.675, 20.488], [5.855, 8.895, 22.594], [5.848, 0.923, 22.79], [7.69, 4.814, 21.006], [9.351, 7.648, 24.177], [7.597, 5.059, 23.077], [0.689, 2.48, 20.32], [4.934, 4.845, 17.885], [4.097, -0.19, 23.073], [7.588, 3.692, 24.554], [2.354, 8.895, 22.59], [2.596, 6.975, 12.319], [5.844, 2.398, 24.179], [10.044, 4.147, 18.646], [7.619, 9.926, 20.942], [7.504, 0.765, 19.312], [9.339, 3.647, 22.596], [7.602, 6.5, 24.605], [2.345, 3.645, 22.593], [9.54, 8.833, 20.441], [11.09, 3.692, 24.55], [4.093, 3.695, 24.551], [9.101, 7.022, 19.701], [7.466, 1.866, 15.539], [10.297, 1.211, 15.659], [11.046, 1.811, 14.468], [3.149, 1.726, 14.739], [3.924, 0.058, 16.601], [7.114, 4.107, 18.607], [9.167, 0.308, 15.204], [1.481, 6.082, 16.85], [5.732, -0.518, 18.891], [7.758, 2.451, 13.9], [5.493, 1.123, 14.954], [5.436, 2.012, 19.384], [8.446, 6.624, 15.131], [8.953, 4.963, 14.81], [6.558, 3.82, 16.15], [3.124, 4.317, 12.889], [4.197, 1.305, 15.742], [7.514, 2.281, 20.715], [4.284, 2.384, 16.877], [3.516, 4.527, 15.348], [10.6, 7.389, 15.078], [1.315, 6.525, 15.359], [6.385, 4.684, 17.392], [4.035, 0.806, 18.73], [10.997, 4.978, 20.953], [1.179, 5.239, 14.495], [8.633, 9.466, 18.72], [6.891, 6.08, 16.99], [9.254, 1.675, 19.049], [3.888, 5.889, 13.676]]}, "run_times": ["melt and quench of 2 cells with the learned potential PET-MAD, 64 runs (174 atoms): 2,369 to 5,615 s each on 4 vCPUs (AMD EPYC, Intel Xeon).", "r²SCAN relaxation, 128 runs (174 atoms): 483 to 8,116 s each on 16 vCPUs (AMD EPYC, Intel Xeon).", "HSE06 single point, 4 runs (174 atoms): 619 to 844 s each on 16 vCPUs (AMD EPYC)."]}